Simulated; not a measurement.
{"material": "amorphous SiO₂/largely crystalline HfO₂ with an oxide layer of 75% Sc and 25% Y", "family": "dipole layers between amorphous silica and largely crystalline hafnia", "design": {"dopant": "Y", "codopant": "Sc", "share": 75}, "added_cations_1e14_per_cm2": {"Sc": 5.44, "Y": 1.81}, "method": "Learned potentials made this structure. NEP89 quenched the two films, and PET-MAD relaxed them, and then, with every mass set to 25 u, melted the middle of the stack at 5000 K, held it at 3200 K for 4.5 ps, cooled it to 1400 K in 9 ps and then to 100 K, and relaxed it. r²SCAN at 500 eV (PAW, Γ point, dipole correction) then relaxed it for up to 12 steps, towards 0.12 eV/Å. Atoms tagged 0 stayed where the potentials put them, and those tagged 2 moved as one body. The undoped stacks' and crystalline oxides' values were calculated beforehand in the DFT code, with the same PAW files. A threshold shift is the vacuum step of a blank, which is the same stack with a layer of HfO₂, less this stack's.", "check_against_measurements": "This method missed its check: for six elements, differences between mean shifts were 0.32 V off, where 0.25 was allowed and predicting no change gives 0.44. That supports a large change's direction, and not its size. The other quantities are unchecked. Measured with Sc alone, in other stacks: −0.05 V for a whole film of its oxide, with fixed charge taken out (Adachi et al., ECS Transactions 11(4), 157, 2007). Measured with Y alone, in other stacks: −0.14 V for 0.1 nm of its oxide, and −0.22 V for 0.7 nm (Zheng et al., IEEE Transactions on Electron Devices, 2022).", "limits": "There is no silicon channel, gate metal or fixed charge, and the layer was put at the interface by hand. The potentials have no explicit long-range electrostatics. PET-MAD's energies favour large dipoles more than r²SCAN's do, so it probably exaggerates differences between layers. The slab's free faces can set its gap. The melt's height is fixed by an assumed volume for each oxide, which the added thickness mostly repeats.", "note": "This is one small glass. Its step scatters from glass to glass by 0.6 to 1.2 V, depending on the layer, so only the mean of many is a prediction. A state's shares are as the DFT code divides it among the atoms, and another division would give other shares.", "zero_of_the_shifts": "The blank only adds HfO₂ to HfO₂, which should shift nothing, yet its vacuum step lies 0.26 ± 0.05 V from that of the stack with no layer, for an unknown cause. So the zero of these shifts is unsure by about that much, and those from the blank were mostly more negative than the measured ones. This layer's mean shift is negative from the blank and positive from the stack with no layer, so the calculation doesn't show which way it moves a threshold.", "threshold_shift_of_all_cells_V": {"mean": -0.136, "standard_error": 0.066, "cells": 128, "mean_from_the_stack_with_no_layer": 0.129}, "r2SCAN": {"vacuum_step_hafnia_less_silica_eV": -1.707, "slab_gap_eV": 4.289, "highest_filled_state_shares": {"O": 0.94, "Si": 0.04, "Hf": 0.0, "Sc": 0.02, "Y": 0.0}, "lowest_empty_state_shares": {"O": 0.22, "Si": 0.02, "Hf": 0.01, "Sc": 0.74, "Y": 0.01}, "threshold_shift_V": -0.22, "largest_force_left_eV_per_angstrom": 0.111, "dopants": {"Sc": {"effective_coordination_number": 4.62, "oxygen_bond_angstrom": 2.068, "share_of_its_oxygens_on_Si": 0.62, "share_of_its_oxygens_on_Hf": 0.46}, "Y": {"effective_coordination_number": 5.57, "oxygen_bond_angstrom": 2.315, "share_of_its_oxygens_on_Si": 0.54, "share_of_its_oxygens_on_Hf": 0.69}}, "Si_O_Si_bridges": 38, "oxygens_on_one_Si": 20, "O_O_bonds": 0}, "structure_from_the_learned_potentials": {"cell_angstrom": [10.5, 10.5, 29.0], "elements": "O O O O Si O O Si Si Si O O Si O O O O Si Si O O O O O Si Si O Si O O O O O Si Si Si O Si Si Si Si O O O O O O Si O O O O O O O O O O Si Si Si O O Si O O Si O O O Si O O O O O Hf O O Hf O O O O Hf O O O O O O O Hf O Hf O Hf O O Hf O O Hf Hf Hf Hf O Hf Hf O O Hf O O Hf O O O O O O Hf Hf O Hf O O O O O Hf Hf Hf O O Hf O Hf O O Hf O O O Sc O O O O O O Sc Y Sc O O Sc O Sc Sc O Y O O", "tags": "10110100000110001001000101100101011111111000110110010101111011101001000121111222212212211111221112221112111221121212212121112112121222221221122211111111111111111111", "positions_angstrom": [[2.709, 7.38, 10.288], [8.428, 9.501, 7.565], [1.198, 2.541, 9.816], [3.082, 5.627, 12.643], [6.46, 1.243, 6.088], [8.378, 7.934, 12.411], [7.334, 5.438, 5.805], [0.918, 10.482, 6.602], [5.293, 10.36, 8.333], [8.407, 6.592, 6.264], [3.147, 2.494, 6.171], [10.146, 3.062, 15.463], [7.042, 8.218, 11.518], [2.041, 4.934, 6.142], [6.105, 4.55, 8.055], [6.341, 0.931, 7.681], [5.107, 10.343, 9.904], [0.314, 2.493, 8.415], [7.405, 8.448, 8.26], [1.743, 10.118, 10.154], [0.814, 1.424, 7.325], [8.409, 8.034, 5.433], [5.873, 8.886, 7.872], [4.691, 5.109, 10.325], [0.693, 5.272, 7.009], [5.144, 10.468, 11.494], [5.284, 1.493, 11.969], [3.574, 0.929, 6.217], [9.287, 2.164, 8.808], [5.334, 2.667, 9.667], [3.861, 0.274, 7.692], [3.697, 9.84, 11.999], [2.281, 0.068, 5.704], [0.469, 9.475, 9.375], [0.957, 9.985, 15.304], [1.48, 5.284, 12.345], [5.476, 3.741, 16.075], [1.31, 6.783, 9.754], [9.027, 1.327, 10.184], [6.685, 10.046, 16.208], [2.047, 10.135, 11.742], [7.872, 6.982, 7.756], [10.147, 10.115, 5.654], [5.003, 0.852, 5.418], [6.393, 9.632, 12.046], [0.169, 7.964, 9.828], [0.218, 3.897, 7.674], [6.244, 2.415, 10.992], [1.749, 1.177, 12.169], [9.927, 5.966, 6.238], [1.153, 6.205, 8.237], [5.759, 7.205, 11.863], [7.592, 0.254, 5.428], [1.408, 8.853, 12.478], [3.555, 4.084, 8.182], [7.482, 1.413, 10.582], [1.014, 8.418, 15.852], [6.645, 3.753, 11.739], [0.917, 2.379, 11.427], [6.264, 4.364, 6.423], [6.73, 3.99, 15.068], [9.68, 10.364, 9.878], [0.888, 5.671, 10.882], [4.898, 4.13, 9.096], [9.829, 1.964, 11.491], [6.743, 2.852, 5.974], [3.355, 4.049, 6.556], [5.677, 5.678, 18.285], [0.94, 9.397, 7.806], [4.732, 4.597, 5.868], [8.635, 9.6, 5.956], [7.406, 8.364, 9.915], [4.591, 9.491, 21.766], [9.263, 9.428, 18.065], [0.468, 2.762, 17.799], [3.476, 9.362, 17.851], [9.527, 4.279, 17.064], [7.36, 0.745, 23.526], [2.062, 9.49, 21.56], [0.82, 2.492, 23.148], [7.359, 7.747, 23.538], [2.496, 10.5, 15.102], [7.359, 4.24, 23.532], [4.916, 4.246, 23.574], [4.08, 9.19, 15.527], [4.916, 7.74, 23.577], [4.595, 2.494, 21.761], [8.564, 7.705, 20.005], [8.601, 0.768, 19.869], [8.021, 0.439, 16.082], [3.178, 4.225, 19.815], [0.835, 0.648, 19.271], [6.064, 2.492, 23.155], [9.838, 9.491, 21.769], [4.256, 4.164, 17.557], [6.069, 7.857, 19.623], [7.183, 2.386, 19.449], [4.917, 0.744, 23.577], [7.31, 6.0, 21.577], [6.063, 9.491, 23.158], [8.613, 6.216, 17.86], [3.224, 7.722, 19.944], [9.743, 0.911, 18.044], [0.814, 5.992, 23.151], [1.766, 2.71, 19.445], [2.077, 9.498, 19.415], [0.905, 7.805, 18.813], [3.476, 7.742, 22.046], [6.059, 5.993, 23.158], [8.446, 2.546, 17.877], [8.024, 4.255, 19.905], [8.723, 7.744, 22.059], [5.422, 2.843, 18.665], [7.309, 9.493, 21.573], [7.34, 6.12, 19.457], [4.593, 5.994, 21.758], [10.172, 4.246, 23.579], [6.818, 8.884, 17.384], [2.113, 7.745, 23.524], [6.211, 0.466, 19.239], [9.839, 5.995, 21.765], [1.791, 5.992, 19.452], [7.518, 9.369, 19.358], [3.287, 0.683, 19.923], [3.479, 4.243, 22.043], [3.013, 2.38, 17.783], [7.404, 2.676, 14.418], [2.066, 2.494, 21.56], [3.088, 6.0, 17.88], [2.113, 4.239, 23.517], [4.565, 7.479, 18.355], [3.481, 0.742, 22.043], [8.727, 4.244, 22.058], [10.172, 0.743, 23.577], [9.842, 2.496, 21.765], [0.818, 9.49, 23.15], [8.97, 7.678, 15.37], [8.73, 0.743, 22.055], [2.112, 0.74, 23.514], [4.666, 7.414, 16.343], [9.954, 7.637, 17.18], [2.063, 5.998, 21.564], [10.17, 7.74, 23.582], [7.315, 2.498, 21.571], [5.401, 5.216, 12.132], [7.905, 4.761, 15.943], [1.234, 3.659, 12.379], [3.419, 7.918, 14.179], [0.744, 6.164, 13.544], [2.726, 4.176, 15.934], [0.446, 0.588, 16.408], [3.433, 7.636, 12.109], [2.221, 6.242, 15.356], [8.968, 1.572, 14.711], [0.614, 4.442, 19.538], [0.4, 5.791, 16.754], [10.012, 8.084, 13.495], [6.141, 9.124, 14.941], [4.532, 0.948, 18.313], [1.619, 2.526, 16.149], [6.232, 5.275, 14.14], [6.9, 6.955, 15.547], [10.265, 10.124, 14.183], [5.265, 0.344, 16.456]]}, "structure_after_r2SCAN": {"cell_angstrom": [10.5, 10.5, 29.0], "elements": "O O O O Si O O Si Si Si O O Si O O O O Si Si O O O O O Si Si O Si O O O O O Si Si Si O Si Si Si Si O O O O O O Si O O O O O O O O O O Si Si Si O O Si O O Si O O O Si O O O O O Hf O O Hf O O O O Hf O O O O O O O Hf O Hf O Hf O O Hf O O Hf Hf Hf Hf O Hf Hf O O Hf O O Hf O O O O O O Hf Hf O Hf O O O O O Hf Hf Hf O O Hf O Hf O O Hf O O O Sc O O O O O O Sc Y Sc O O Sc O Sc Sc O Y O O", "tags": "10110100000110001001000101100101011111111000110110010101111011101001000121111222212212211111221112221112111221121212212121112112121222221221122211111111111111111111", "positions_angstrom": [[2.768, 7.361, 10.18], [8.428, 9.501, 7.565], [1.198, 2.494, 9.805], [3.122, 5.56, 12.562], [6.46, 1.243, 6.088], [8.277, 7.763, 12.504], [7.334, 5.438, 5.805], [0.918, 10.482, 6.602], [5.293, 10.36, 8.333], [8.407, 6.592, 6.264], [3.147, 2.494, 6.171], [10.423, 2.916, 14.996], [7.061, 8.172, 11.482], [2.041, 4.934, 6.142], [6.105, 4.55, 8.055], [6.341, 0.931, 7.681], [5.133, 10.366, 9.894], [0.314, 2.493, 8.415], [7.405, 8.448, 8.26], [1.8, 10.108, 10.125], [0.814, 1.424, 7.325], [8.409, 8.034, 5.433], [5.873, 8.886, 7.872], [4.643, 5.153, 10.263], [0.693, 5.272, 7.009], [5.231, 10.475, 11.474], [5.363, 1.497, 11.958], [3.574, 0.929, 6.217], [9.287, 2.164, 8.808], [5.285, 2.65, 9.655], [3.861, 0.274, 7.692], [3.8, 9.819, 11.954], [2.281, 0.068, 5.704], [0.511, 9.463, 9.376], [1.219, 9.866, 14.944], [1.533, 5.216, 12.238], [5.811, 3.602, 15.752], [1.351, 6.778, 9.722], [9.051, 1.301, 10.167], [6.979, 10.123, 15.768], [2.16, 10.089, 11.698], [7.872, 6.982, 7.756], [10.147, 10.115, 5.654], [5.003, 0.852, 5.418], [6.499, 9.633, 11.946], [0.21, 7.961, 9.869], [0.218, 3.897, 7.674], [6.275, 2.406, 10.921], [1.813, 1.122, 12.142], [9.927, 5.966, 6.238], [1.153, 6.205, 8.237], [5.757, 7.203, 11.826], [7.592, 0.254, 5.428], [1.596, 8.737, 12.373], [3.555, 4.084, 8.182], [7.505, 1.389, 10.535], [1.206, 8.312, 15.5], [6.698, 3.789, 11.543], [0.961, 2.307, 11.405], [6.264, 4.364, 6.423], [7.002, 3.924, 14.709], [9.719, 10.349, 9.877], [0.948, 5.61, 10.789], [4.898, 4.13, 9.096], [9.859, 1.883, 11.532], [6.743, 2.852, 5.974], [3.355, 4.049, 6.556], [5.878, 5.489, 18.0], [0.94, 9.397, 7.806], [4.732, 4.597, 5.868], [8.635, 9.6, 5.956], [7.466, 8.32, 9.906], [4.869, 9.371, 21.285], [9.592, 9.362, 17.628], [0.739, 2.676, 17.343], [3.738, 9.226, 17.344], [9.786, 4.174, 16.597], [7.638, 0.625, 23.045], [2.34, 9.369, 21.079], [1.098, 2.371, 22.667], [7.637, 7.627, 23.057], [2.757, 10.36, 14.667], [7.637, 4.12, 23.051], [5.194, 4.125, 23.094], [4.366, 9.162, 15.249], [5.194, 7.619, 23.096], [4.873, 2.373, 21.28], [8.862, 7.599, 19.504], [8.897, 0.69, 19.39], [8.339, 0.472, 15.6], [3.455, 4.127, 19.3], [1.112, 0.555, 18.828], [6.342, 2.372, 22.674], [10.116, 9.371, 21.288], [4.511, 4.032, 17.163], [6.389, 7.76, 19.104], [7.469, 2.292, 18.992], [5.195, 0.624, 23.096], [7.588, 5.88, 21.096], [6.341, 9.371, 22.677], [8.928, 5.996, 17.481], [3.508, 7.606, 19.466], [10.017, 0.851, 17.565], [1.092, 5.872, 22.67], [2.02, 2.575, 18.981], [2.341, 9.387, 18.947], [1.176, 7.698, 18.424], [3.754, 7.622, 21.565], [6.337, 5.872, 22.677], [8.708, 2.495, 17.409], [8.323, 4.132, 19.475], [9.001, 7.623, 21.578], [5.677, 2.726, 18.284], [7.587, 9.373, 21.092], [7.612, 5.984, 19.002], [4.871, 5.874, 21.277], [10.45, 4.125, 23.098], [7.157, 9.006, 16.945], [2.391, 7.625, 23.043], [6.495, 0.387, 18.866], [10.117, 5.875, 21.284], [2.059, 5.853, 18.956], [7.816, 9.294, 18.878], [3.564, 0.531, 19.465], [3.757, 4.123, 21.562], [3.278, 2.236, 17.34], [7.627, 2.644, 13.95], [2.344, 2.374, 21.079], [3.362, 5.916, 17.35], [2.391, 4.119, 23.036], [4.881, 7.311, 17.897], [3.759, 0.622, 21.562], [9.005, 4.124, 21.577], [10.45, 0.623, 23.096], [10.12, 2.375, 21.284], [1.096, 9.369, 22.669], [9.23, 7.581, 15.077], [9.008, 0.623, 21.574], [2.39, 0.62, 23.033], [5.219, 7.382, 15.948], [10.182, 7.512, 16.896], [2.341, 5.878, 21.083], [10.448, 7.62, 23.101], [7.593, 2.378, 21.09], [5.391, 5.162, 12.029], [8.24, 4.717, 15.428], [1.294, 3.599, 12.311], [3.631, 7.785, 14.015], [0.788, 6.097, 13.401], [3.016, 4.03, 15.509], [0.839, 0.47, 16.071], [3.528, 7.599, 11.986], [2.453, 6.122, 15.073], [9.219, 1.573, 14.123], [0.909, 4.3, 19.164], [0.719, 5.679, 16.48], [10.197, 7.977, 13.34], [6.384, 9.22, 14.512], [4.836, 0.87, 17.919], [1.916, 2.387, 15.701], [6.366, 5.183, 13.837], [7.158, 7.082, 14.664], [10.475, 10.035, 13.879], [5.542, 0.386, 16.053]]}, "run_times": ["melt and quench of 2 cells with the learned potential PET-MAD, 64 runs (164 atoms): 3,015 to 5,520 s each on 4 vCPUs (AMD EPYC, Intel Xeon).", "r²SCAN relaxation, 128 runs (164 atoms): 101 to 997 s each on 16 vCPUs (AMD EPYC, Intel Xeon).", "HSE06 single point, 4 runs (164 atoms): 421 to 898 s each on 16 vCPUs (AMD EPYC, Intel Xeon)."]}